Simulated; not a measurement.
{"formula": "C9H7BrCl3N3", "space_group": "P2_1", "property": "refractive index and optical absorption", "method": {"name": "r²SCAN+rVV10 by independent particles, moved to HSE06's gap, without excitons, local fields, phonons or spin–orbit coupling", "program": "dft", "known_error": "In our tests on three crystals of molecules or rare-gas atoms the refractive index was 6 to 9% too high, partly because their relaxed cells are denser than the measured ones."}, "notes": ["Local fields, which are strong in a molecule or a molecular ion, would lower the index most along its bonds, and can halve the birefringence.", "The onsets rest on HSE06's gap, which is too narrow in such crystals, and leave out excitons, which lower a real edge and so take back much of that error, or reverse it. In our two tests, that gap lay 0.3 and 0.4 eV above the measured edge of absorption.", "The remaining notes are on the crystal's structure and ground state.", "In a crystal of molecules, the gap in r²SCAN+rVV10 was typically 35 to 45% narrower than by G₀W₀ in our tests."], "values": {"refractive_index_at_long_wavelengths": 1.83, "electronic_permittivity": 3.34, "refractive_index_at_589_nm": 1.88, "refractive_index_at_589_nm_by_polarisation": {"along b": 1.66, "at 34° from a": 1.92, "at 13° from c": 2.05}, "birefringence_at_long_wavelengths": 0.333, "birefringence_at_589_nm": 0.393, "abbe_number": 18, "onset_of_direct_absorption_at_1_per_μm_eV": 3.36, "onset_above_band_gap_eV": 0.27, "onset_of_direct_absorption_at_10_per_μm_eV": 3.51, "direct_absorption_at_589_nm_per_μm": 0, "efficiency_of_an_ideal_solar_cell_0.5_μm_thick_by_direct_absorption_percent": 1.9}, "structure": {"cell": {"a": 9.46, "b": 6.7, "c": 9.674, "beta": 110.42}, "sites": [["C", "2a", -0.0066, 0.0025, 0.2613], ["C", "2a", 0.0083, 0.003, 0.4094], ["C", "2a", 0.0419, 0.5041, 0.3783], ["C", "2a", 0.1147, 0.0037, 0.7045], ["C", "2a", 0.1391, 0.0007, 0.2566], ["C", "2a", 0.1558, 0.5041, 0.3038], ["C", "2a", 0.1837, 0, 0.1244], ["C", "2a", 0.2187, 0.0028, 0.6355], ["C", "2a", 0.3872, 0.0037, 0.7145], ["H", "2a", 0.1036, 0.5141, 0.1842], ["H", "2a", 0.2238, 0.3685, 0.3322], ["H", "2a", 0.1488, 0.1386, 0.0618], ["H", "2a", 0.1531, 0.0046, 0.8233], ["H", "2a", 0.1303, 0.8757, 0.0516], ["H", "2a", 0.2339, 0.6283, 0.3441], ["H", "2a", 0.3054, -0.0145, 0.1559], ["N", "2a", 0.0933, 0.5042, 0.5241], ["N", "2a", 0.1646, 0.0019, 0.4851], ["N", "2a", 0.2441, 0.0004, 0.393], ["Br", "2a", 0.1903, 0.5038, 0.895], ["Cl", "2a", 0.4336, 0.0074, 0.9093], ["Cl", "2a", 0.4664, 0.221, 0.6636], ["Cl", "2a", 0.4678, 0.7843, 0.6681]], "relaxed_in": "r²SCAN+rVV10", "starting_structure": "a measured one from the Crystallography Open Database"}, "ground_state": {"method": "r²SCAN+rVV10", "program": "dft", "energy_above_hull_meV_per_atom": 326, "magnetic_order": "none"}, "notes_on_the_results": {"notes": ["Every transition is moved up by 0.74 eV, which makes the least direct gap 3.09 eV, as in HSE06. That is also its band gap.", "The transition across r²SCAN+rVV10's least direct gap, at Γ, is forbidden or nearly so: its Kane energy 2|p|²/m is under 0.01 eV. The first transition at that point whose mean Kane energy is 1 eV or more lies 1.53 eV higher.", "Some polarisation reaches 1 per μm at 3.34 eV, and at 3.49 eV all of them do, a spread of 0.15 eV. The first polarisation lies nearly perpendicular to the bc plane and the last along b, 90° apart.", "Up to 10 eV, the mean ε₂, smoothed by 0.1 eV, has 6 peaks, of which the lowest in energy and the most prominent are 1.3 at 3.6 eV, 4.0 at 5.0 eV, 2.2 at 6.8 eV and 2.4 at 8.6 eV.", "Sunlight (AM1.5G) offers 1.4 mA/cm² above the band gap of 3.09 eV, of which a film 500 nm thick on a mirror, with no reflection at its front, absorbs 0.8. With only the radiative loss of a perfect absorber with that gap, a film's efficiency would be 1.9%.", "The remaining notes are on the crystal's structure and ground state.", "Its volume ends 6% smaller than in the measured structure from which it began. The calculation leaves out thermal and zero-point expansion."]}, "run_times": {"this_property": ["HSE06 single point with band energies (46 atoms, 24 k-points, bands at 4 k-points): 38 s on 32 vCPUs (AMD EPYC).", "r²SCAN+rVV10 single point with independent-particle optics (46 atoms, 36 k-points, 18-point k-mesh for the optics, 214 bands, k·p interpolation between the k-points): 45 s on 16 vCPUs (AMD EPYC).", "r²SCAN+rVV10 single point with independent-particle optics (46 atoms, 36 k-points, 1 k-point for the optics, 63 empty bands): 23 s on 16 vCPUs (AMD EPYC).", "Together these used 38 vCPU-minutes."]}}